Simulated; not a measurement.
{"formula": "RhSbSe4", "space_group": "C2/m", "property": "refractive index and optical absorption", "method": {"name": "r²SCAN+rVV10 by independent particles, moved to HSE06's gap, without excitons, local fields, phonons or spin–orbit coupling", "program": "dft", "known_error": "In our tests on 54 crystals with direct gaps over 1.2 eV, it missed the refractive index measured below the gap by 3% on average, while Abbe numbers were about a quarter too high, and absorption near the edge was often only half the measured."}, "notes": ["Local fields would lower the index and the absorption most for light polarised perpendicular to its layers. In our tests on four layered semiconductors, that index less the one within the layers was 0.2 to 0.6 too high, so a large birefringence may be half the real one, and a small one many times too small or of the wrong sign. If p, d or f levels of Sb form a band edge, spin–orbit coupling mixes them, which can shrink the spread between polarisations.", "The onsets share the error of HSE06's gap. In our tests on 13 compounds of Ru, Rh or Os without moments, to which it gave under 2.3 eV, HSE06's gap was always wider than the measured one, by 0.35 eV on average."], "caution": "Some of these results are doubtful; see the notes after them.", "values": {"refractive_index_at_long_wavelengths": 3.76, "electronic_permittivity": 14.1, "refractive_index_at_589_nm": 4.45, "refractive_index_at_589_nm_by_polarisation": {"perpendicular to the bc plane": 3.8, "along b": 4.33, "along c": 5.16}, "birefringence_at_long_wavelengths": 0.359, "birefringence_at_589_nm": 1.357, "abbe_number": null, "onset_of_direct_absorption_at_1_per_μm_eV": 1.02, "onset_above_band_gap_eV": 0.39, "onset_of_direct_absorption_at_10_per_μm_eV": 1.51, "direct_absorption_at_589_nm_per_μm": 21, "efficiency_of_an_ideal_solar_cell_0.5_μm_thick_by_direct_absorption_percent": 15.2}, "structure": {"cell": {"a": 11.935, "b": 3.738, "c": 6.463, "beta": 100.68}, "sites": [["Rh", "2a", 0, 0, 0], ["Sb", "2d", 0, 0.5, 0.5], ["Se", "4i", 0.1279, 0, 0.3518], ["Se", "4i", 0.3839, 0, 0.1098]], "relaxed_in": "r²SCAN+rVV10", "starting_structure": "a calculated one from the Alexandria database"}, "ground_state": {"method": "r²SCAN+rVV10", "program": "dft", "energy_above_hull_meV_per_atom": 0, "magnetic_order": "none"}, "notes_on_the_results": {"notes": ["Every transition is moved up by 0.21 eV, which makes the least direct gap 0.94 eV, as in HSE06. The band gap in HSE06 is 0.63 eV, and without phonons nothing is absorbed between the two.", "The transition across r²SCAN+rVV10's least direct gap, at Γ, is allowed: its Kane energy 2|p|²/m is 1.41 eV, as a mean over polarisations.", "Some polarisation reaches 1 per μm at 0.95 eV, and at 1.49 eV all of them do, a spread of 0.54 eV. The first polarisation lies at 4° from a and the last at 24° from c, 73° apart.", "Up to 8 eV, the mean ε₂, smoothed, has a peak of 18 at 3.0 eV.", "Light of 589 nm lies above the direct gap, so the index there is the real part of a complex one, which we haven't tested and which can change fast with the wavelength. The mean index rises by 0.3672 from 656 to 486 nm, for an Abbe number of 9.4, which doesn't count, since the crystal absorbs at or near those wavelengths.", "Sunlight (AM1.5G) offers 61.2 mA/cm² above the band gap of 0.63 eV, of which a film 500 nm thick on a mirror, with no reflection at its front, absorbs 46.6 by direct transitions. With only the radiative loss of a perfect absorber with that gap, a film's efficiency would be 15.2%.", "Spin–orbit coupling, which is left out, narrows the band gap by 0.05 eV, but hardly changes the least direct one.", "The remaining notes are on the crystal's structure and ground state.", "In r²SCAN+rVV10, a gap as narrow as this crystal's is often half the real one, or less."]}, "run_times": {"this_property": ["HSE06 single point with band energies (6 atoms, 135 k-points, bands at 6 k-points): 30 s on 16 vCPUs (AMD EPYC).", "HSE06 single point (6 atoms, 135 k-points): 59 s on 16 vCPUs (AMD EPYC).", "r²SCAN+rVV10 single point with independent-particle optics, 2 runs (6 atoms, 240 k-points): 25 s (1 k-point for the optics, 15 empty bands) and 7.9 min (32 empty bands) on 4 vCPUs (AMD EPYC).", "Together these used 57 vCPU-minutes."]}}